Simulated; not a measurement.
{"formula": "FeNbTe2", "space_group": "P2_1/c", "property": "electric field gradients and quadrupole couplings", "method": {"name": "r²SCAN+rVV10", "program": "dft", "known_error": "In our tests on 74 crystals, none a known magnet or with a U, 83 quadrupole couplings lay typically 10% from the measured ones, but small ones can be far off, and in four salts with nearly degenerate d orbitals Fe's Mössbauer splittings were mostly 1.6 to 3 times too large."}, "notes": ["The gradients are for atoms at rest. Vzz is the tensor's principal value of largest size. A coupling is the size of eQVzz/h, for the isotope's tabulated quadrupole moment Q (Stone, IAEA, INDC(NDS)-0833, 2021). A site's number counts its element's sites in the structure's order.", "Spin–orbit coupling is left out, which can move the gradients at and beside Te. In our tests it moved some heavy elements' by next to nothing, and Bi's in Bi₂Se₃ by over half.", "The gradients are those of the magnetic state, whose order, uneven filling of the orbitals or slight distortion can give a site a gradient or an asymmetry that the structure's symmetry forbids. Where it makes a site's atoms differ, the largest is given. An NQR line leaves out the hyperfine field of that order, which would split it.", "The remaining notes are on the crystal's structure and ground state.", "r²SCAN+rVV10 can give a metal moments that are too large, or that the real one lacks, and can choose the wrong order.", "r²SCAN puts the magnetic metals Cr, Fe and Co too low in energy beside many of their compounds, so this crystal's energy above the hull may be too high."], "caution": "Some of these results are doubtful; see the notes after them.", "structure": {"cell": {"a": 7.404, "b": 6.357, "c": 8.1, "beta": 92.94}, "sites": [["Fe", "4e", 0.1066, 0.1394, 0.4933], ["Nb", "4e", 0.0216, 0.5277, 0.6913], ["Te", "4e", 0.2297, 0.7514, 0.9682], ["Te", "4e", 0.3092, 0.2394, 0.7534]], "relaxed_in": "r²SCAN+rVV10", "starting_structure": "a measured one from the Crystallography Open Database"}, "values": {"sites": {"Fe": {"Vzz_1e21_V_per_m2": 4.98, "asymmetry": 0.17}, "Nb": {"Vzz_1e21_V_per_m2": 7.76, "asymmetry": 0.69, "Vzz_axis": "at 83° to its shortest bond (to Fe)", "isotope": "93Nb", "quadrupole_coupling_size_MHz": 60.0, "highest_NQR_line_MHz": 9.6}, "Te1": {"Vzz_1e21_V_per_m2": 14.4, "asymmetry": 0.49}, "Te2": {"Vzz_1e21_V_per_m2": -9.68, "asymmetry": 1.0}}}, "ground_state": {"method": "r²SCAN+rVV10", "program": "dft", "energy_above_hull_meV_per_atom": 50, "magnetic_order": "ferrimagnetic", "kind_of_order_is_decided_in_this_method": false}, "notes_on_the_results": {"notes": ["By Löwdin's projections, Nb's d orbitals hold 4.44 electrons, and dxy + dx²−y² − (dxz + dyz)/2 − dz² is +0.15, with z along the axis of Vzz. These counts move charge from anions to cations, so they compare only between sites with like neighbours, and to about 0.03 electron. A positive imbalance makes Vzz more positive, but uneven p orbitals, which aren't counted, often outweigh it.", "At Fe, Te1 and Te2, a coarser mesh of k-points may change the gradient by up to a quarter, or by 0.04 × 10²¹ V/m² where it is small.", "Where the asymmetry is near 1, Vzz's sign and axis say little.", "The remaining notes are on the crystal's structure and ground state.", "The magnetic order is undecided, since the lowest states are too close to rank with confidence."]}, "run_times": {"this_property": ["r²SCAN+rVV10 single point with electric field gradients, 2 runs (16 atoms, spin-polarised): 98 s (240 k-points) and 4.0 min (504 k-points) on 16 vCPUs (AMD EPYC).", "r²SCAN+rVV10 single point (16 atoms, 240 k-points, spin-polarised): 79 s on 16 vCPUs (AMD EPYC).", "Together these used 1.8 vCPU-hours."]}}